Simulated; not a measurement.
{"formula": "HgIn2S4", "space_group": "Fd-3m", "property": "the band gap in LAK, TASK, mTASK or HLE17, semilocal stand-ins for a hybrid", "method": {"name": "a meta-GGA made for gaps, starting from the crystal as relaxed in r²SCAN", "program": "VASP 6.6.1", "settings": {"functional": "LAK"}, "run_in": "LAK", "in_general": "Each meta-GGA is self-consistent on the ground state's structure and magnetic order, without spin–orbit coupling. In our tests against measured gaps, mean errors for s–p semiconductors and wide-gap insulators were: TASK +0.1 and −0.5 eV, mTASK +0.4 and +0.5, LAK −0.2 and −2.4, HLE17 −0.3 and −1.7, and r²SCAN −0.6 and −2.5. All were low for oxides with empty d shells, and TASK averaged −0.7 in oxides and fluorides. VASP gives the levels, and our own scripts find the band edges. Any check in GPAW calls Libxc through a wrapper of our own for LAK and HLE17, and makes some of its PAW files afresh."}, "structure": {"origin_choice": 2, "cell": {"a": 10.943}, "sites": [["Hg", "8a", 0.125, 0.125, 0.125], ["In", "16d", 0.5, 0.5, 0.5], ["S", "32e", 0.2601, 0.2601, 0.2601]], "relaxed_in": "r²SCAN", "starting_structure": "a measured one from the Crystallography Open Database"}, "values": {"band_gap_in_LAK_in_eV": 1.37, "excess_of_the_least_direct_gap_over_the_band_gap_in_LAK_in_eV": 0.25}, "notes_on_the_results": {"notes": ["Band gap in LAK, by VASP, on the structure that r²SCAN gave: 1.37 eV, indirect, from a point near k = (0.59, 0.59, 0) to Γ. The least direct gap is 1.62 eV, at Γ. Here k is in the reciprocal axes of the conventional cell.", "Band gap in r²SCAN itself, by our DFT code in the ground state: 0.93 eV, indirect, from a point near k = (0.56, 0.56, 0) to Γ."]}, "run_times": {"this_calculation": ["VASP, LAK ground state and band-edge search (14 atoms, 4×4×4 k-mesh): 11 min on 16 vCPUs (AMD EPYC)."]}}